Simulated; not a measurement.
{"material": "amorphous Al₅₆Ca₂₅Ge₁₉ oxide", "family": "silicate glasses and oxynitrides", "design": {"base": "Al", "second": "Ge", "second_percent": 19, "third": "Ca", "third_percent": 25, "fourth": null, "fourth_percent": 0, "nitrogen": 0}, "nominal_atomic_percent": {"Al": 22.67, "Ca": 10.12, "Ge": 7.69, "O": 59.51}, "method": "One cell of this glass, which learned potentials quenched from the melt and DFT then relaxed. One cell's values scatter about the glass's. Springs kept the hot anions from pairing. So fast a quench leaves more disorder than a real glass has, and the composition may really crystallise or unmix. VASP then calculated the cells in r²SCAN+rVV10 at one k-point, without spin. A cell counts as relaxed if no force is over 0.15 eV/Å. A learned potential proposes how the ions follow a strain or a field, and directions in which it slides are pinned. That can leave one cell's modulus a fifth too high. The moduli are Voigt's averages, an upper bound. Neighbours are counted within 1.32 times the cation's usual distance to its three nearest anions, and their means are over the cations. The mean bond length averages each kind of bond's median. The formation energy is from the elements' crystals and molecules, whose runs had their own cutoff and k-meshes, with no correction. The electrons' responses are plain r²SCAN's. The spectrum is of independent electrons on a finer mesh, with the empty bands raised by HSE06's shift. Tauc's line is fitted where α is 30,000 to 200,000 per cm, and no gap is given where it ends well below the cells' lowest transitions. The index is at 633 nm, from ε∞ in a finite field, with that spectrum's dispersion.", "check_against_measurements": {"summary": "Against measurements on dense films and bulk glasses of oxides and oxynitrides, this method's mean error, and its root-mean-square error in a change, were: density 1% low and 5% (45 cases); Young's modulus 18% low and 21% (29 cases); index 1% high and 3% (34 cases); dielectric constant κ 3% low and 37% (76 cases); Tauc gap 13% low and 23% (31 cases, and 1 with no value). Over amorphous materials of all sorts, they were 1% high and 2% for 50 bond lengths, and 1% high and 13% for 53 coordination numbers. No formation energy or thermal conductivity was compared.", "properties": {"density": {"bar": "met", "least_change_taken_as_resolved": "12%"}, "Young's modulus": {"bar": "missed, with an error in a change of 21% (23% among films), against a bar of 11% and 64% for predicting no change", "least_change_taken_as_resolved": "26%"}, "refractive index": {"bar": "missed, with an error in a change of 4.1% among films, against a bar of 3.5% and 19% for predicting no change", "least_change_taken_as_resolved": "7%"}, "dielectric constant κ": {"bar": "missed, with an error in a change of 37% (45% among films), against a bar of 15% and 90% for predicting no change", "least_change_taken_as_resolved": "57%"}, "Tauc gap": {"bar": "missed, with an error in a change of 23%, against a bar of 9% and 39% for predicting no change", "least_change_taken_as_resolved": "26%"}, "mean bond length": {"bar": "missed, with an error in a change of 2.7% among films, against a bar of 2% and 22% for predicting no change", "least_change_taken_as_resolved": "4%"}, "mean coordination number": {"bar": "missed, with an error in a change of 13% (15% among films), against a bar of 10% and 69% for predicting no change", "least_change_taken_as_resolved": "17%"}}}, "atoms_in_the_cell": {"Al": 24, "Ca": 10, "Ge": 8, "O": 62}, "density_g_per_cm3": 3.497, "youngs_modulus_gpa": 128.04, "mean_coordination": 5.071, "mean_bond_length_angstrom": 1.999, "formation_energy_ev_per_atom": -2.964, "static_dielectric_constant": 9.787, "refractive_index": 1.723, "tauc_gap_ev": 5.091, "bulk_modulus_gpa": 98.328, "shear_modulus_gpa": 49.9, "electronic_dielectric_constant": 2.914, "hse06_gap_between_levels_at_gamma_ev": 4.996, "failures": [], "structure_from_the_learned_potential": {"cubic_cell_side_angstrom": 10.776, "positions_angstrom": {"Al": [[5.411, 6.096, 4.621], [2.301, 0.771, 7.298], [9.377, 3.645, 5.124], [2.941, 0.651, 4.21], [3.167, 8.282, 5.379], [4.209, 1.896, 2.305], [7.233, 0.125, 8.749], [6.514, 2.501, 0.025], [8.156, 4.829, 0.435], [2.474, 4.732, 8.488], [5.262, 5.808, 1.519], [0.325, 0.637, 5.339], [7.916, 2.951, 7.867], [5.013, 3.251, 8.49], [10.557, 5.813, 2.018], [5.698, 8.736, 10.694], [7.893, 6.37, 3.338], [8.384, 0.64, 4.106], [1.354, 3.524, 5.678], [8.198, 5.893, 6.156], [10.723, 9.754, 0.018], [9.194, 1.852, 10.311], [4.254, 0.432, 9.79], [3.914, 3.265, 5.55]], "Ca": [[2.791, 7.314, 0.275], [1.191, 8.403, 7.839], [5.498, 0.589, 5.979], [6.604, 3.39, 3.561], [0.428, 9.157, 3.01], [0.127, 1.858, 2.34], [7.725, 8.915, 5.621], [6.018, 6.001, 9.121], [9.906, 0.626, 7.763], [4.772, 9.082, 2.821]], "Ge": [[8.308, 7.966, 8.771], [8.236, 9.32, 1.896], [1.471, 2.215, 10.04], [2.409, 4.244, 2.618], [2.493, 10.196, 0.989], [0.163, 6.573, 5.061], [10.669, 6.224, 9.779], [4.6, 9.016, 7.964]], "O": [[5.792, 9.267, 6.755], [1.005, 10.485, 6.705], [8.606, 2.403, 4.056], [8.062, 8.141, 3.233], [6.691, 3.678, 8.886], [10.765, 6.909, 3.356], [9.359, 2.554, 8.705], [4.205, 4.802, 8.735], [1.447, 7.71, 5.411], [9.662, 8.739, 1.035], [0.611, 6.39, 0.584], [6.635, 9.577, 1.288], [7.378, 1.276, 7.403], [0.026, 2.348, 0.231], [8.353, 4.088, 6.567], [2.015, 3.834, 9.909], [2.463, 8.713, 2.028], [8.276, 9.573, 8.045], [5.696, 2.443, 1.639], [8.204, 3.086, 0.583], [0.152, 4.832, 5.408], [0.654, 4.355, 2.467], [3.289, 8.17, 7.12], [7.494, 1.115, 10.183], [9.506, 10.701, 5.291], [2.494, 1.701, 5.771], [6.215, 5.723, 3.0], [4.381, 1.962, 4.135], [10.728, 2.406, 5.599], [9.576, 7.111, 6.002], [5.136, 4.464, 5.084], [1.515, 9.132, 10.185], [7.713, 6.687, 7.721], [4.647, 7.892, 9.323], [8.798, 5.707, 1.836], [6.38, 5.018, 0.405], [8.591, 5.101, 4.375], [4.152, 9.89, 0.258], [3.622, 10.686, 8.127], [7.226, 7.838, 10.107], [10.05, 7.803, 9.121], [2.672, 0.988, 10.599], [6.849, 10.712, 4.399], [4.981, 2.047, 9.81], [2.673, 2.675, 1.955], [4.243, 7.334, 4.404], [3.541, 9.947, 4.914], [3.542, 5.359, 1.886], [2.46, 4.083, 6.871], [6.939, 6.74, 5.201], [9.841, 0.153, 9.903], [9.209, 5.318, 9.877], [5.743, 10.147, 9.278], [1.316, 6.133, 8.707], [3.502, 0.293, 2.438], [2.537, 3.956, 4.374], [4.734, 2.519, 6.95], [0.791, 10.678, 1.327], [1.289, 1.65, 8.393], [9.005, 0.024, 2.563], [1.188, 0.46, 3.868], [5.019, 7.447, 1.049]]}}, "structure_relaxed_by_dft": {"cubic_cell_side_angstrom": 10.757, "positions_angstrom": {"Al": [[5.397, 6.087, 4.617], [2.304, 0.782, 7.284], [9.361, 3.642, 5.115], [2.937, 0.664, 4.201], [3.159, 8.274, 5.361], [4.202, 1.897, 2.286], [7.219, 0.119, 8.721], [6.51, 2.489, 0.024], [8.134, 4.819, 0.431], [2.479, 4.728, 8.469], [5.247, 5.797, 1.522], [0.32, 0.627, 5.326], [7.909, 2.952, 7.856], [5.005, 3.233, 8.485], [10.527, 5.807, 2.01], [5.687, 8.721, 10.679], [7.871, 6.357, 3.333], [8.352, 0.634, 4.088], [1.349, 3.506, 5.672], [8.183, 5.886, 6.145], [10.713, 9.734, 0.015], [9.187, 1.85, 10.292], [4.245, 0.418, 9.778], [3.894, 3.276, 5.567]], "Ca": [[2.793, 7.312, 0.293], [1.199, 8.398, 7.831], [5.483, 0.581, 5.958], [6.58, 3.372, 3.569], [0.423, 9.137, 3.014], [0.079, 1.845, 2.342], [7.721, 8.895, 5.616], [6.007, 5.994, 9.104], [9.892, 0.635, 7.746], [4.797, 9.089, 2.83]], "Ge": [[8.297, 7.952, 8.76], [8.221, 9.307, 1.877], [1.483, 2.224, 10.04], [2.385, 4.235, 2.605], [2.494, 10.178, 1.006], [0.163, 6.563, 5.054], [10.656, 6.204, 9.754], [4.6, 8.993, 7.95]], "O": [[5.796, 9.247, 6.736], [1.004, 10.476, 6.7], [8.582, 2.394, 4.058], [8.043, 8.128, 3.218], [6.684, 3.654, 8.894], [10.745, 6.898, 3.346], [9.356, 2.559, 8.686], [4.21, 4.789, 8.707], [1.439, 7.718, 5.397], [9.647, 8.714, 1.02], [0.616, 6.376, 0.581], [6.619, 9.584, 1.274], [7.374, 1.279, 7.379], [0.029, 2.348, 0.239], [8.331, 4.086, 6.558], [2.034, 3.845, 9.907], [2.459, 8.692, 2.05], [8.269, 9.56, 8.028], [5.698, 2.44, 1.638], [8.198, 3.077, 0.584], [0.151, 4.82, 5.419], [0.628, 4.343, 2.467], [3.29, 8.145, 7.1], [7.489, 1.11, 10.15], [9.485, 10.666, 5.259], [2.483, 1.712, 5.754], [6.194, 5.699, 3.002], [4.371, 1.975, 4.122], [10.698, 2.393, 5.598], [9.553, 7.107, 5.993], [5.128, 4.463, 5.112], [1.52, 9.104, 10.172], [7.686, 6.682, 7.701], [4.638, 7.867, 9.315], [8.769, 5.699, 1.83], [6.361, 5.011, 0.405], [8.589, 5.096, 4.365], [4.152, 9.866, 0.266], [3.609, 10.661, 8.116], [7.218, 7.821, 10.102], [10.043, 7.784, 9.095], [2.673, 0.979, 10.587], [6.817, 10.68, 4.367], [4.973, 2.032, 9.801], [2.66, 2.666, 1.937], [4.238, 7.332, 4.385], [3.542, 9.944, 4.919], [3.532, 5.351, 1.879], [2.474, 4.076, 6.85], [6.933, 6.731, 5.178], [9.839, 0.156, 9.881], [9.187, 5.302, 9.855], [5.732, 10.12, 9.254], [1.313, 6.113, 8.669], [3.498, 0.295, 2.439], [2.523, 3.95, 4.362], [4.713, 2.491, 6.953], [0.783, 10.654, 1.333], [1.308, 1.674, 8.381], [8.987, 0.038, 2.542], [1.187, 0.466, 3.857], [5.018, 7.441, 1.063]]}}, "run_times": ["melt and quench on the learned potential PET-MAD-S 1.6 (with VASP's single points, to correct its pressure), 6 runs (96 to 104 atoms): 5,632 to 10,780 s each on 4 vCPUs (AMD EPYC).", "r²SCAN+rVV10 relaxation in VASP, 6 runs (96 to 104 atoms): 304 to 1,564 s each on 16 vCPUs (AMD EPYC, Intel Xeon).", "r²SCAN response to a field in VASP, 4 runs (96 to 104 atoms): 611 to 1,290 s each on 16 vCPUs (Intel Xeon).", "r²SCAN+rVV10 force constants in VASP, 4 runs (96 to 104 atoms): 527 to 1,431 s each on 16 vCPUs (AMD EPYC, Intel Xeon).", "r²SCAN+rVV10 elastic constants in VASP, 6 runs (96 to 104 atoms): 1,141 to 2,196 s each on 16 vCPUs (AMD EPYC, Intel Xeon).", "HSE06 levels in VASP, 4 runs (96 to 104 atoms): 120 to 244 s each on 16 vCPUs (AMD EPYC, Intel Xeon).", "r²SCAN optical spectrum in VASP, 4 runs (96 to 104 atoms): 581 to 606 s each on 16 vCPUs (AMD EPYC, Intel Xeon)."]}